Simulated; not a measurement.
{"formula": "SrPdPtGa2", "space_group": "P4/nmm", "property": "electric field gradients and quadrupole couplings", "method": {"name": "r²SCAN", "program": "our DFT code", "known_error": "These runs use's own PAW data, which differ from the ground state's."}, "notes": ["The gradients are for atoms at rest. Vzz is the tensor's principal value of largest size. A coupling is the size of eQVzz/h, for the isotope's tabulated quadrupole moment Q (Stone, IAEA, INDC(NDS)-0833, 2021). A site's number counts its element's sites in the structure's order.", "Spin–orbit coupling is left out, which can move the gradients at and beside Pt. In our tests it moved some heavy elements' by next to nothing, and Bi's in Bi₂Se₃ by over half.", "We haven't compared a gradient at Pt with measurement, so the known error doesn't cover it."], "caution": "Some of these results are doubtful; see the notes after them.", "structure": {"origin_choice": 2, "cell": {"a": 4.446, "c": 10.026}, "sites": [["Sr", "2c", 0.25, 0.25, 0.2473], ["Pd", "2a", 0.75, 0.25, 0], ["Pt", "2c", 0.25, 0.25, 0.6279], ["Ga", "2b", 0.75, 0.25, 0.5], ["Ga", "2c", 0.25, 0.25, 0.8788]], "relaxed_in": "r²SCAN", "starting_structure": "a calculated one from the Open Quantum Materials Database"}, "values": {"sites": {"Sr": {"Vzz_1e21_V_per_m2": 1.5, "asymmetry": 0.0, "isotope": "87Sr", "quadrupole_coupling_size_MHz": 11.1, "highest_NQR_line_MHz": 1.84}, "Pd": {"Vzz_1e21_V_per_m2": 8.53, "asymmetry": 0.0, "isotope": "105Pd", "quadrupole_coupling_size_MHz": 136, "highest_NQR_line_MHz": 40.9}, "Pt": {"Vzz_1e21_V_per_m2": -6.35, "asymmetry": 0.0, "Vzz_axis": "along c (towards a neighbouring Ga)"}, "Ga1": {"Vzz_1e21_V_per_m2": null}, "Ga2": {"Vzz_1e21_V_per_m2": -4.27, "asymmetry": 0.0, "isotope": "69Ga", "quadrupole_coupling_size_MHz": 17.7, "highest_NQR_line_MHz": 8.83}}}, "ground_state": {"method": "r²SCAN", "program": "our DFT code", "energy_above_hull_meV_per_atom": 0, "magnetic_order": "none"}, "notes_on_the_results": {"notes": ["In 10²¹ V/m², Vzz comes out as −0.08 (asymmetry 0.00) at Ga1. That isn't given as a value, since it changes much with the k-points.", "By Löwdin's projections in our DFT code, Pt's d orbitals hold 9.03 electrons, and dxy + dx²−y² − (dxz + dyz)/2 − dz² is +0.01, with z along the axis of Vzz. These counts move charge from anions to cations, so they compare only between sites with like neighbours, and to about 0.03 electron. A positive imbalance makes Vzz more positive, but uneven p orbitals, which aren't counted, often outweigh it.", "The gradient at Pd and Pt is what is left of large parts that cancel. In our repeats of gradients over 0.3 × 10²¹ V/m² that passed our other checks, our DFT code's and VASP's sizes differed by over a quarter at 3 of 36 sites of Pd.", "At Sr, Pd and Ga2, a coarser mesh of k-points may change the gradient by up to a quarter, or by 0.04 × 10²¹ V/m² where it is small."]}, "run_times": {"this_property": ["Our DFT code, r²SCAN single point with electric field gradients (10 atoms, 1,944 k-points): 3.0 min on 4 vCPUs (Intel Xeon).", "Our DFT code, r²SCAN single point with electric field gradients on a coarser k-mesh as a check (10 atoms, 968 k-points): 52 s on 4 vCPUs (Intel Xeon).", "Our DFT code, r²SCAN single point (10 atoms, 432 k-points): 29 s on 4 vCPUs (AMD EPYC).", "Together these used 18 vCPU-minutes."]}}